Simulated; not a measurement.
{"formula": "K3Ce3HgSe8", "space_group": "C2/m", "property": "magnetic ground state among collinear orders", "method": {"name": "r²SCAN+rVV10", "program": "dft", "known_error": "On compounds of Ce, Yb and the actinides in our tests, it told rightly whether a magnet has a net moment or is an antiferromagnet in 29 of 41, and gave moments to 30 of 43 that have no magnetic order. Its competing phases and elements may have used any of our builds. Put on one zero, their energies agreed within 0.13 meV per atom in nine of ten, but about one magnetic run in fifty ended in another state."}, "notes": ["The moments are spins alone, and a site's is that within a sphere whose radius is about 0.4 of its atom's shortest bond.", "A label such as Ce2 counts that element's sites, in the structure's order.", "The values with spin–orbit coupling rest on a further run, with no atom moved and the spins started along c. All the others leave it out.", "The polarisation is averaged over about 0.1 eV.", "r²SCAN leaves the 4f electron of trivalent Ce at the Fermi level, which can make an insulator a metal. A partly filled 4f shell has several states in r²SCAN, and a calculation can end in one that is up to 0.1 eV per atom above the lowest.", "r²SCAN+rVV10 can give a metal moments that are too large, or that the real one lacks, and can choose the wrong order.", "The moment on Ce is the spin alone, without the orbital moment, which opposes the spin and is usually larger."], "caution": "Some of these results are doubtful; see the notes after them.", "structure": {"cell": {"a": 14.206, "b": 8.776, "c": 8.814, "beta": 121.29}, "sites": [["K", "2a", 0, 0, 0], ["K", "4e", 0.25, 0.25, 0], ["Ce", "2d", 0, 0.5, 0.5], ["Ce", "4f", 0.25, 0.25, 0.5], ["Hg", "2c", 0, 0, 0.5], ["Se", "4i", 0.2126, 0, 0.6921], ["Se", "4i", 0.2617, 0, 0.2874], ["Se", "8j", 0.0187, 0.2794, 0.281]], "relaxed_in": "r²SCAN+rVV10", "starting_structure": "a calculated one from the Alexandria database"}, "values": {"magnetic_order": "ferromagnetic", "kind_of_order_is_decided_in_this_method": false, "net_moment_μB_per_formula_unit": 1.0, "magnetisation_T": 0.025, "site_moments_μB": {"Ce2": 0.58}, "spin_polarisation_at_fermi_level_percent": 100, "whole_band_gap_of_the_insulating_spin_eV": 0.64, "with_spin_orbit": {"sizes_of_spin_moments_μB": {"Ce": {"from": 0.01, "to": 0.57}}, "net_spin_moment_μB_per_formula_unit": 0.97}, "without_it_on_the_same_k_points": {"sizes_of_spin_moments_μB": {"Ce": {"from": 0.01, "to": 0.58}}, "net_spin_moment_μB_per_formula_unit": 1.0}, "list_of_orders": [{"order": "spins opposed in none of the Ce2–Ce2 pairs at 4.39 Å, all at 7.10 Å and all at 7.94 Å", "energy_meV_per_magnetic_atom": -23}, {"order": "spins opposed in half of the Ce2–Ce2 pairs at 4.39 Å, half at 7.10 Å and half at 7.94 Å", "energy_meV_per_magnetic_atom": -23}, {"order": "spins opposed in all of the Ce2–Ce2 pairs at 4.39 Å, none at 7.10 Å and none at 7.94 Å", "energy_meV_per_magnetic_atom": -22}, {"order": "spins opposed in all of the Ce2–Ce2 pairs at 4.39 Å, all at 7.10 Å and all at 7.94 Å", "energy_meV_per_magnetic_atom": -22}, {"order": "parallel spins", "energy_meV_per_magnetic_atom": 0}]}, "ground_state": {"method": "r²SCAN+rVV10", "program": "dft", "energy_above_hull_meV_per_atom": 85}, "notes_on_the_results": {"notes": ["By their coarse meshes of k-points, the list's energies can be several meV off.", "The magnetic order is undecided, since the lowest states are too close to rank with confidence. One of them has opposed spins and no net moment, and the values are for another.", "No state is clearly lower than this one, of those found from ten collinear starts. The list's distances and energies, per magnetic atom, are from rougher runs with fewer k-points, on the structure relaxed from parallel spins. With the full k-points, and relaxed only where that promised a gain, the best other state lies 0.1 meV per magnetic atom lower. That is so slight that parallel spins are shown by convention. The list leaves out further states, from −0.1 up. The atoms that count as magnetic here are 2/3 of the Ce.", "The list's differences are far larger than the final runs', so its states probably have other fillings of the orbitals, and those differences aren't couplings of the spins.", "The ground state's Fermi level lies less than 0.1 eV below a gap of about 0.4 eV, with 1 hole between them for every 15 atoms. It is a half-metal, with its gap in the minority spin."]}}